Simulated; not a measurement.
{"formula": "YCuO3", "space_group": "Pbcm", "property": "core-level shift in X-ray photoemission", "of": {"line": "O 1s", "reference": "IrO₂, in space group 136"}, "method": {"name": "r²SCAN without spin–orbit coupling, with a core electron taken out of one atom in a supercell of 80 atoms, and the valence electrons relaxed (ΔSCF). Our own script subtracts the reference crystal's result", "program": "VASP 6.6.1, with our DFT code and pydefect 0.10.1 for a charged supercell's images", "known_error": "In our tests on 16 lines of oxides with a gap, 11 shifts were 0.4 to 1.5 eV above the measured ones, by 1.1 on average, and the others, which were Ti's and those of the narrow-gap Bi₂O₂Se, were up to 0.8 below them."}, "notes": ["The hole leaves the supercell charged. The screening part includes a correction of +0.32 eV for its periodic images, with the electrons' permittivity of 4.9 to 8.3 that our DFT code gives in r²SCAN.", "Counted from the valence band's top, as the known error's measurements of such crystals are too, a shift tells as much of that top as of the atom's charge. Counted from the Fermi level, as most spectra are, the line would lie higher by up to that top's real distance from the conduction band. The top is r²SCAN's, whose error differs between kinds of state, so a small shift between two crystals with unlike tops may be the functional's.", "The sites of O are numbered as the structure lists them, and a value without a site is the mean over its atoms.", "A positive shift is a higher binding energy than the reference's. The initial-state part is from the level's depth in the ground state, and the screening part is positive where the hole is screened less well than in the reference. Satellites, vibrations and surfaces are left out.", "The level's depth is from the crystal's own cell, and the screening part from two runs of the supercell with the same settings, with the hole and without. There the hole's atom is a species of its own, and the others may have softer PAW files.", "The reference was calculated at its measured structure.", "The remaining notes are on the crystal's structure and ground state.", "In our tests on oxides and fluorides of Cu or Ag that is beyond divalent, the gap in r²SCAN was typically 45 to 65% narrower than HSE06's, which may itself be too wide."], "caution": "The crystal's structure or ground state is in some doubt; see the notes after the results.", "structure": {"cell": {"a": 3.749, "b": 12.207, "c": 5.274}, "sites": [["Y", "4d", 0.2442, 0.0823, 0.25], ["Cu", "4d", 0.4153, 0.8266, 0.25], ["O", "4c", 0.3449, 0.25, 0], ["O", "8e", 0.2454, 0.5814, 0.5114]], "relaxed_in": "r²SCAN", "starting_structure": "a calculated one from the Alexandria database"}, "values": {"binding_energy_from_the_valence_band_top_eV": 527.81, "binding_energy_shift_eV": -2.19, "initial_state_part_eV": -3.01, "screening_part_eV": 0.82, "binding_energy_from_the_valence_band_top_by_site_eV": {"O1": 528.16, "O2": 527.63}, "binding_energy_shift_by_site_eV": {"O1": -1.84, "O2": -2.37}, "initial_state_part_by_site_eV": {"O1": -2.47, "O2": -3.28}, "screening_part_by_site_eV": {"O1": 0.64, "O2": 0.91}, "counted_from": "the valence band's top", "reference_counted_from": "the Fermi level"}, "ground_state": {"method": "r²SCAN", "program": "our DFT code", "energy_above_hull_meV_per_atom": 8, "magnetic_order": "none"}, "notes_on_the_results": {"notes": ["The remaining notes are on the crystal's structure and ground state.", "Only estimates put some other structures of this formula higher, so one may still be lower. They rest partly on a stored DFT result in our DFT code's r²SCAN+rVV10, shifted by a fit to the scale of our DFT code's r²SCAN, and partly on structures that a learned potential relaxed, and DFT didn't."]}, "run_times": {"this_property": ["Our DFT code, r²SCAN DFPT permittivity and Born charges with their ground state (20 atoms, 80 k-points, further k-points of its own for the field's response): 21 s on 16 vCPUs (Intel Xeon).", "pydefect, image-charge correction: 2 s on 4 vCPUs (Intel Xeon).", "Its runs, timed or not, include those on its reference."]}}